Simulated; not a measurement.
{"material": "amorphous Si₆₇La₁₉Al₁₄ oxynitride with 30% N", "nominal_atomic_percent": {"Al": 5.39, "La": 7.32, "N": 18.44, "O": 43.03, "Si": 25.81}, "how_its_cells_were_made": "The learned potential PET-MAD-S 1.6 cooled 6 melts of about 100 atoms (starting temperature 3700 to 4200 K) at 81 to 93 K/ps, with its pressure corrected to DFT's, to 45% of their starting temperature, and then to 300 K in a few ps. VASP, in r²SCAN+rVV10 without spin, then relaxed each glass's atoms and volume at 0 K. Springs kept the hot anions from pairing. So fast a quench leaves more disorder than a real glass has, and the composition may really crystallise or unmix.", "cell": "Number 2 of 6. One cell's values scatter about the glass's.", "atoms_in_the_cell": {"Al": 6, "La": 7, "N": 19, "O": 43, "Si": 26}, "structure": {"method": "A learned potential's quench, last relaxed in r²SCAN+rVV10 by our DFT code.", "cubic_cell_side_angstrom": 10.838, "positions_angstrom": {"Al": [[10.18, 10.17, 8.43], [2.35, 6.98, 10.75], [10.8, 7.95, 1.62], [6.34, 10.07, 2.22], [3.02, 3.6, 4.57], [6.52, 3.87, 7.85]], "La": [[3.88, 2.19, 1.09], [6.75, 4.82, 3.68], [5.31, 9.83, 10.02], [3.07, 9.29, 2.6], [10.48, 1.67, 10.55], [5.92, 9.75, 5.99], [0.44, 2.43, 6.72]], "N": [[7.84, 0.45, 6.03], [7.44, 7.08, 7.71], [8.05, 8.05, 10.31], [5.14, 8.94, 1.34], [6.9, 2.07, 8.22], [5.19, 5.1, 7.25], [9.4, 9.06, 1.92], [0.39, 10.59, 6.78], [7.73, 5.22, 0.6], [5.79, 6.6, 2.62], [7.03, 9.0, 3.64], [7.18, 10.0, 8.32], [8.03, 2.38, 0.1], [2.5, 6.55, 7.1], [0.41, 4.67, 2.58], [10.06, 6.53, 0.84], [1.49, 5.37, 10.7], [6.17, 6.78, 5.25], [10.21, 6.16, 6.72]], "O": [[1.11, 10.25, 9.14], [8.31, 0.25, 3.3], [1.05, 8.35, 5.76], [5.44, 4.0, 1.33], [9.6, 10.19, 10.21], [0.21, 2.02, 2.59], [0.56, 3.47, 8.75], [10.09, 3.9, 0.4], [8.02, 4.57, 7.18], [9.4, 0.97, 8.25], [1.0, 10.56, 4.13], [2.79, 3.99, 6.25], [3.19, 7.78, 9.43], [5.41, 6.37, 10.75], [2.36, 1.29, 7.64], [5.47, 1.36, 10.43], [1.76, 2.32, 4.57], [7.32, 10.33, 0.76], [9.6, 2.01, 4.57], [9.21, 5.82, 9.25], [0.78, 6.09, 4.84], [8.78, 3.54, 2.57], [6.88, 2.24, 4.27], [6.12, 3.93, 9.68], [3.1, 4.41, 8.82], [4.83, 0.72, 5.27], [5.42, 0.7, 2.68], [4.52, 8.62, 4.2], [4.92, 7.83, 7.48], [8.78, 6.02, 4.2], [3.17, 10.39, 0.0], [4.48, 2.96, 3.83], [10.37, 4.04, 4.91], [9.54, 8.63, 8.02], [3.0, 9.45, 7.43], [2.85, 5.11, 3.67], [2.71, 0.86, 2.64], [1.23, 7.32, 2.73], [0.8, 0.09, 0.9], [2.03, 2.73, 10.69], [3.38, 7.07, 1.31], [1.27, 8.46, 0.36], [9.68, 9.22, 4.68]], "Si": [[6.72, 2.27, 9.92], [0.96, 6.84, 6.34], [8.01, 8.5, 8.56], [1.88, 10.64, 7.63], [3.46, 4.98, 7.34], [8.62, 9.43, 0.42], [8.76, 5.94, 7.7], [5.88, 7.7, 3.88], [5.35, 1.59, 4.06], [8.53, 3.73, 0.92], [6.09, 4.93, 0.2], [8.19, 1.24, 4.61], [1.37, 1.2, 3.43], [1.62, 10.03, 10.73], [1.78, 4.0, 9.7], [0.23, 9.71, 5.35], [7.83, 0.72, 7.69], [1.45, 5.79, 3.32], [10.23, 3.26, 3.4], [5.01, 7.24, 1.3], [8.72, 6.47, 10.68], [0.18, 5.15, 0.94], [3.32, 7.88, 7.84], [8.67, 9.47, 3.41], [9.97, 5.6, 5.1], [5.97, 6.61, 6.87]]}}, "density": {"method": "The volume that VASP's r²SCAN+rVV10 gave after the learned potential's quench.", "known_error": "It was 4% from the measured density (root mean square) in 45 oxide glasses and dense films.", "g_per_cm3": 3.68}, "thermal_conductivity": {"method": "Calculated by the harmonic theory of Allen and Feldman, in r²SCAN+rVV10 without spin, by our plane-wave PAW DFT code. That relaxed the cell's atoms again at its volume, to 0.003 eV/Å, and found its force constants by perturbation theory, at 500 eV and Γ. They were interpolated to 4×4×4 wavevectors, with the long-ranged forces of the Born charges. A mode's diffusivity sums its couplings to the others by the heat flux, and we gave that sum's delta function a Gaussian's standard deviation of 1.5 meV, which is four spacings of the lower half of the modes. The modes have Bose–Einstein statistics, and the structure is frozen at every temperature. Anharmonicity, the long free paths of sound waves, any electrons' heat and a film's interfaces are left out.", "known_error": "It usually reads low, and it failed its check on films. For about 55 bulk oxide glasses at room temperature, it gave a median 0.8 of the measured value, and 0.65 to 1.1 for eight in ten. About a quarter of those were measured as diffusivities, which we multiplied by our own heat capacities. For 19 oxide and nitride films the median was 0.8 too, but that range was 0.5 to 1.6, and it predicted the changes between one laboratory's films no better than assuming none. In–Zn and In–Ga–Zn oxides read 0.45 to 0.75, and no oxide of Hf or Zr could be checked. Other temperatures are nearly unchecked, and the cold values can be much lower still, as Si₃N₄'s was at 100 K.", "at_300_k_w_per_m_k": 0.877, "along_x_y_and_z_at_300_k_w_per_m_k": [0.828, 0.876, 0.926], "by_temperature_w_per_m_k": {"100 K": 0.361, "150 K": 0.551, "200 K": 0.693, "250 K": 0.798, "300 K": 0.877, "400 K": 0.983, "500 K": 1.05, "600 K": 1.09}}, "dielectric_response": {"method": "Perturbation theory in r²SCAN+rVV10 by our DFT code, on a shifted 2×2×2 mesh, with the ions' part from the harmonic modes at Γ. One soft mode can dominate that part in a cell.", "known_error": "These weren't themselves checked against measurements. In 356 oxide cells both constants were a median 2% above those of a method in VASP, whose static constant erred by about 25% against measured oxides. That one was 1.6 to 1.8 times too high for five of nine films with much La or Zr, and only 0.4 to 0.6 of the four highest measured constants, those of Nb₂O₅, SrTa₂O₆, LaLuO₃ and a bismuth borate.", "electronic_dielectric_constant": 3.3, "static_dielectric_constant": 8.99, "mean_born_charges_e": {"Al": 2.75, "La": 4.0, "N": -2.31, "O": -1.97, "Si": 3.24}}, "run_times": ["r²SCAN+rVV10 relaxation, perturbation theory with a field and Allen–Feldman sums in our DFT code (101 atoms): 478 s on 16 vCPUs (AMD EPYC)."]}